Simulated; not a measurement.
{"formula": "Mg5Pd2", "space_group": "P6_3/mmc", "property": "dilute substitutional solute", "of": {"solute": "Si"}, "method": {"name": "r²SCAN supercell, relaxed in a fixed cell and corrected for its strain", "program": "dft", "known_error": "In pure non-magnetic metals, plain r²SCAN missed 22 measured heats of solution by 0.13 eV on average and up to 0.5, 32 changes of volume by 0.6 Å³ and up to 3.8, with transition metals' the worst, and 18 bindings with a vacancy by 0.07 eV and up to 0.2, and all three heats at saturation were 0.3 to 0.7 eV too high; no compound was checked."}, "notes": ["One atom of Si took the place of one of Mg or Pd in a supercell of 84 atoms that repeats every 11.9 Å, and the atoms were relaxed in the fixed cell. Each of five unlike sites was calculated.", "An element's sites are numbered in the order in which the structure lists them."], "caution": "The crystal's structure or ground state is in some doubt; see the notes after the results.", "structure": {"cell": {"a": 8.667, "c": 8.125}, "sites": [["Mg", "2a", 0, 0, 0], ["Mg", "6h", 0.5403, 0.0806, 0.25], ["Mg", "12k", 0.1931, 0.3862, 0.0627], ["Pd", "2c", "1/3", "2/3", 0.25], ["Pd", "6h", 0.8772, 0.7544, 0.25]], "relaxed_in": "r²SCAN", "starting_structure": "a measured one from the Crystallography Open Database"}, "values": {"replaces": "Mg", "site": ["Mg", "2a", 0, 0, 0], "heat_of_solution_from_its_element_eV": -0.52, "chemical_potential_of_the_replaced_atom_for_that_heat_from_its_element_eV": -0.11, "heat_of_solution_at_saturation_eV": -0.13, "change_of_volume_Å3_per_solute_atom": -11.1}, "ground_state": {"method": "r²SCAN", "program": "dft", "energy_above_hull_meV_per_atom": 0, "magnetic_order": "none"}, "notes_on_the_results": {"notes": ["Its heat of solution on Mg1 is −0.52 eV, counted from Si (space group Fd-3m), so dissolving it gives off heat. That is for the growth of the host that favours the solute most, with a chemical potential, counted from the element at 0 K, of −0.11 eV for Mg, in equilibrium with solid Mg₂Pd from the Materials Project. The heat would be −0.42 eV on Pd1, −0.13 eV on Pd2, −0.13 eV on Mg3 and 0.33 eV on Mg2, in the growth that favours each. So those differences needn't be site preferences. The Si prefers the site of Mg1 to that of Pd1 by 0.19 eV where the host is grown poorest in Mg, and the site of Mg1 to that of Pd1 by 0.06 eV where it is poorest in Pd. At saturation the heat on Mg1 is −0.13 eV, with chemical potentials, counted from the elements at 0 K, of −0.39 eV for Si and −0.11 eV for Mg, in equilibrium with solid Mg₂Pd from the Materials Project and solid Mg₂Si from the Materials Project. With little or no cost even then, it may dissolve far beyond the dilute limit, or form a compound that isn't listed.", "With the Si on Mg1, relaxing moves the nearest atoms: 6 Pd by 0.12 Å inwards; 6 Mg by 0.05 Å inwards. The Si stays on the site, and as nearest neighbours has 6 Pd at 2.62 Å and 6 Mg at 2.89 Å. By the cell's stress and the host's bulk modulus, each atom of Si would shrink the crystal by 11.1 Å³, or 59% of a mean atom's volume. For the fixed cell's strain, 0.01 eV has been taken off its energy there. This state has no moments, and no run started with one on the solute.", "On Pd1 the Si would change the volume by +2.7 Å³, and has 9 Mg at 2.64 to 3.12 Å. On Pd2 it would change the volume by +1.5 Å³, and has 10 Mg at 2.72 to 3.01 Å and 2 Pd at 2.88 Å. On Mg3 it would change the volume by −8.7 Å³, and has 4 Pd at 2.38 to 2.63 Å and 4 Mg at 2.71 to 2.98 Å. On Mg2 it would change the volume by −7.8 Å³, and has 3 Pd at 2.50 to 2.85 Å and 10 Mg at 2.93 to 3.50 Å.", "No site between the atoms was calculated. Each cell was relaxed again after the Si had been pushed 0.3 Å off its place, so that no symmetry could hold it. That gained no more than 0.02 eV. A lower form may still have been missed. Zero-point motion and the entropy of vibrations are left out.", "The remaining notes are on the crystal's structure and ground state.", "Learned potentials relaxed some other structures of this formula and put them higher, and DFT didn't calculate them, so one may still be lower."]}, "run_times": {"this_property": ["Choice of a supercell: 1 s on 16 vCPUs (Intel Xeon).", "r²SCAN single point, 13 runs: from 17 s (28 atoms, 324 k-points) to 6.2 min (84 atoms, 108 k-points) on 16 vCPUs, summing to 31 min.", "r²SCAN relaxation in a fixed cell, 15 runs (84 atoms, 3×3×3 k-mesh): from 33 s (4 steps) to 2.7 min (6 steps) on 16 vCPUs, summing to 25 min.", "Together these used 15 vCPU-hours.", "Its runs, timed or not, include those on the perfect crystal, but not any shared ones behind its elements' energies and its competing phases."]}}